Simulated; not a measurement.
{"formula": "SrPtZn", "space_group": "P4/nmm", "property": "plasma frequency and Fermi velocity", "method": {"name": "r²SCAN", "program": "The DFT code and BoltzTraP2 26.3.1", "known_error": "In our tests on 28 metals, its plasma frequencies missed the measured ones by 13% in the median and were mostly too high, most of all in the magnets Fe and FeSn, at 1.7 and 2.6 times the measured."}, "notes": ["BoltzTraP2 interpolated the bands from 360 irreducible k-points. The sums over the Fermi surface are at 300 K, without spin–orbit coupling. The plasma frequency is Drude's, unscreened. All electrons are taken to have one mean free path λ, which isn't calculated. Correlations that make electrons heavier are left out."], "structure": {"origin_choice": 2, "cell": {"a": 4.365, "c": 7.19}, "sites": [["Sr", "2c", 0.25, 0.25, 0.3364], ["Pt", "2c", 0.25, 0.25, 0.8036], ["Zn", "2a", 0.75, 0.25, 0]], "relaxed_in": "r²SCAN", "starting_structure": "a calculated one from the Alexandria database"}, "values": {"plasma_frequency_eV": 3.38, "rms_fermi_velocity_1e5_m_per_s": 6.7, "resistivity_times_mean_free_path_1e-16_ohm_m2": 30.4, "lowest_plasma_frequency_eV": 1.92, "highest_plasma_frequency_eV": 3.91, "resistivity_times_mean_free_path_along_best_axis_1e-16_ohm_m2": 23.6, "resistivity_times_mean_free_path_along_worst_axis_1e-16_ohm_m2": 72.7}, "ground_state": {"method": "r²SCAN", "program": "dft", "energy_above_hull_meV_per_atom": 26, "magnetic_order": "none"}, "notes_on_the_results": {"notes": ["The plasma frequency is 3.91 eV in the ab plane and 1.92 along c, with a root mean square of 3.38. On their own k-mesh, these sums have 0.22 states per eV and atom at the Fermi level.", "The resistivity times λ is 23.6 × 10⁻¹⁶ Ω m² in the ab plane and 72.7 along c, with a harmonic mean of 30.4.", "The remaining notes are on the crystal's structure and ground state.", "The crystal lies 26 meV per atom above another structure of this formula, one from Alexandria in space group P6_3/mmc."]}, "run_times": {"this_property": ["r²SCAN single point with band energies, 2 runs (6 atoms, 384 k-points): 13 s (bands at 65 k-points) and 14 s (bands at 147 k-points) on 4 vCPUs (Intel Xeon).", "r²SCAN single point with band energies, 3 runs (6 atoms, 384 k-points): from 9 s (bands at 360 k-points) to 17 s (bands at 320 k-points) on 16 vCPUs (Intel Xeon), summing to 39 s.", "BoltzTraP2, band interpolation and Boltzmann transport, 3 runs (6 atoms, 6 bands): from 5 s (360 irreducible k-points) to 10 s (65 irreducible k-points) on 4 vCPUs (AMD EPYC), summing to 22 s.", "Together these used 14 vCPU-minutes."]}}